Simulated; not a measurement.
{"formula": "C20H18O2", "space_group": "P-1", "property": "refractive index and optical absorption", "method": {"name": "r²SCAN+rVV10 by independent particles, moved to HSE06's gap, without excitons, local fields, phonons or spin–orbit coupling", "program": "dft", "known_error": "In our tests on three crystals of molecules or rare-gas atoms the refractive index was 6 to 9% too high, partly because their relaxed cells are denser than the measured ones."}, "notes": ["Local fields, which are strong in a molecule or a molecular ion, would lower the index most along its bonds, and can halve the birefringence, though they hardly changed a carbonate's.", "The onsets rest on HSE06's gap, which is too narrow in such crystals, and leave out excitons, which lower a real edge and so take back much of that error, or reverse it. In our two tests, that gap lay 0.3 and 0.4 eV above the measured edge of absorption.", "Coordinates of k are in the reciprocal axes of the conventional cell.", "The remaining notes are on the crystal's structure and ground state.", "In a crystal of molecules, the gap in r²SCAN+rVV10 was typically 35 to 45% narrower than by G₀W₀ in our tests."], "values": {"refractive_index_at_long_wavelengths": 1.77, "electronic_permittivity": 3.14, "refractive_index_at_589_nm": 1.81, "refractive_index_at_589_nm_by_polarisation": {"at 20° from c": 1.66, "at 41° from a": 1.86, "at 52° from b": 1.9}, "birefringence_at_long_wavelengths": 0.212, "birefringence_at_589_nm": 0.236, "abbe_number": 28, "onset_of_direct_absorption_at_1_per_μm_eV": 4.72, "onset_above_band_gap_eV": 0.02, "onset_of_direct_absorption_at_10_per_μm_eV": 5.35, "direct_absorption_at_589_nm_per_μm": 0, "efficiency_of_an_ideal_solar_cell_0.5_μm_thick_by_direct_absorption_percent": 0.0}, "structure": {"cell": {"a": 7.559, "b": 9.067, "c": 10.919, "alpha": 84.6, "beta": 84.79, "gamma": 69.09}, "sites": [["C", "2i", -0.0054, 0.2719, 0.1012], ["C", "2i", 0.0155, 0.3889, 0.7616], ["C", "2i", 0.0349, 0.3152, 0.231], ["C", "2i", 0.056, 0.734, 0.2232], ["C", "2i", 0.0996, 0.4576, 0.2111], ["C", "2i", 0.1431, 0.6003, 0.5617], ["C", "2i", 0.1512, 0.6483, 0.6879], ["C", "2i", 0.1693, 0.0591, 0.3705], ["C", "2i", 0.1764, 0.1738, 0.0314], ["C", "2i", 0.1962, 0.1726, 0.2828], ["C", "2i", 0.242, 0.7066, 0.1782], ["C", "2i", 0.2837, 0.4876, 0.5062], ["C", "2i", 0.2854, 0.4318, 0.1635], ["C", "2i", 0.3233, 0.9308, 0.4114], ["C", "2i", 0.3411, 0.23, 0.0087], ["C", "2i", 0.3555, 0.5554, 0.147], ["C", "2i", 0.381, 0.1516, 0.2333], ["C", "2i", 0.4045, 0.2676, 0.1306], ["C", "2i", 0.4654, 0.9753, 0.7242], ["C", "2i", 0.4936, 0.085, 0.6342], ["H", "2i", 0.0154, 0.6641, 0.5132], ["H", "2i", 0.0334, 0.1481, 0.7526], ["H", "2i", 0.0277, 0.0703, 0.4079], ["H", "2i", 0.0684, 0.616, 0.9545], ["H", "2i", 0.0882, 0.8968, 0.9371], ["H", "2i", 0.1603, 0.3644, 0.7251], ["H", "2i", 0.1906, 0.7538, 0.6812], ["H", "2i", 0.2661, 0.557, 0.7357], ["H", "2i", 0.276, 0.4592, 0.413], ["H", "2i", 0.2968, 0.8027, 0.1677], ["H", "2i", 0.3014, 0.3361, 0.9454], ["H", "2i", 0.3003, 0.8432, 0.4794], ["H", "2i", 0.3244, 0.9863, 0.7631], ["H", "2i", 0.4126, 0.4214, 0.5524], ["H", "2i", 0.3733, 0.1815, 0.5986], ["H", "2i", 0.4572, 0.1368, 0.9643], ["H", "2i", 0.4467, 0.7438, 0.8849], ["H", "2i", 0.5008, 0.5307, 0.1102], ["O", "2i", 0.1305, 0.8111, 0.8817], ["O", "2i", 0.1871, 0.0461, 0.9981]], "relaxed_in": "r²SCAN+rVV10", "starting_structure": "a measured one from the Crystallography Open Database"}, "ground_state": {"method": "r²SCAN+rVV10", "program": "dft", "energy_above_hull_meV_per_atom": 181, "magnetic_order": "none"}, "notes_on_the_results": {"notes": ["Every transition is moved up by 0.93 eV, which makes the least direct gap 4.70 eV, as in HSE06. That is also its band gap.", "The transition across r²SCAN+rVV10's least direct gap, at a point near k = (0.18, 0.47, −0.25), is weak: its Kane energy 2|p|²/m is 0.01 eV, as a mean over polarisations. The first transition at that point whose mean Kane energy is 1 eV or more lies 1.01 eV higher.", "Some polarisation reaches 1 per μm at 4.70 eV, and at 4.89 eV all of them do, a spread of 0.19 eV. The first polarisation lies at 31° from b and the last at 46° from c, 77° apart.", "Up to 12 eV, the mean ε₂, smoothed by 0.1 eV, has peaks of 6.7 at 6.0 eV and 1.2 at 8.4 eV."]}, "run_times": {"this_property": ["HSE06 single point with band energies (80 atoms, 12 k-points, bands at 7 k-points): 48 s on 32 vCPUs (Intel Xeon).", "r²SCAN+rVV10 single point with independent-particle optics (80 atoms, 24 k-points, 288 bands, k·p interpolation between the k-points): 65 s on 16 vCPUs (Intel Xeon).", "r²SCAN+rVV10 single point with independent-particle optics (80 atoms, 24 k-points, 1 k-point for the optics, 116 empty bands): 47 s on 16 vCPUs (Intel Xeon).", "Together these used 55 vCPU-minutes."]}}